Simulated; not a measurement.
{"formula": "Hf3ZrPt12", "space_group": "P4/mmm", "property": "electric field gradients and quadrupole couplings", "method": {"name": "r²SCAN", "program": "dft", "known_error": "These runs use's own PAW data, which differ from the ground state's."}, "notes": ["The gradients are for atoms at rest. Vzz is the tensor's principal value of largest size. A coupling is the size of eQVzz/h, for the isotope's tabulated quadrupole moment Q (Stone, IAEA, INDC(NDS)-0833, 2021). A site's number counts its element's sites in the structure's order.", "Spin–orbit coupling is left out, which can move the gradients at and beside Hf and Pt. In our tests it moved some heavy elements' by next to nothing, and Bi's in Bi₂Se₃ by over half."], "structure": {"cell": {"a": 4.009, "c": 16.053}, "sites": [["Hf", "1a", 0, 0, 0], ["Hf", "2g", 0, 0, 0.2497], ["Zr", "1b", 0, 0, 0.5], ["Pt", "1c", 0.5, 0.5, 0], ["Pt", "1d", 0.5, 0.5, 0.5], ["Pt", "2h", 0.5, 0.5, 0.2494], ["Pt", "4i", 0, 0.5, 0.1247], ["Pt", "4i", 0, 0.5, 0.3742]], "relaxed_in": "r²SCAN", "starting_structure": "a calculated one from the Alexandria database"}, "values": {"sites": {"Hf1": {"Vzz_1e21_V_per_m2": 0.14, "asymmetry": 0.0, "isotope": "177Hf", "quadrupole_coupling_size_MHz": 11.2, "highest_NQR_line_MHz": 2.4}, "Hf2": {"Vzz_1e21_V_per_m2": null}, "Zr": {"Vzz_1e21_V_per_m2": null}, "Pt1": {"Vzz_1e21_V_per_m2": -9.52, "asymmetry": 0.0, "Vzz_axis": "along c"}, "Pt2": {"Vzz_1e21_V_per_m2": -9.57, "asymmetry": 0.0, "Vzz_axis": "along c"}, "Pt3": {"Vzz_1e21_V_per_m2": -9.83, "asymmetry": 0.0, "Vzz_axis": "along c"}, "Pt4": {"Vzz_1e21_V_per_m2": -9.7, "asymmetry": 0.03, "Vzz_axis": "at right angles to c"}, "Pt5": {"Vzz_1e21_V_per_m2": -9.75, "asymmetry": 0.08, "Vzz_axis": "at right angles to c"}}}, "ground_state": {"method": "r²SCAN", "program": "dft", "energy_above_hull_meV_per_atom": 7, "magnetic_order": "none"}, "notes_on_the_results": {"notes": ["In 10²¹ V/m², Vzz comes out as −0.23 (asymmetry 0.00) at Hf2 and +0.25 (asymmetry 0.00) at Zr. That isn't given as a value, since it changes much with the k-points.", "By Löwdin's projections in the DFT code, Pt3's d orbitals hold 8.98 electrons, and dxy + dx²−y² − (dxz + dyz)/2 − dz² is −0.02, with z along the axis of Vzz; Pt4's d orbitals hold 8.98 electrons, and dxy + dx²−y² − (dxz + dyz)/2 − dz² is −0.02, with z along the axis of Vzz; Pt5's d orbitals hold 8.98 electrons, and dxy + dx²−y² − (dxz + dyz)/2 − dz² is −0.02, with z along the axis of Vzz. These counts move charge from anions to cations, so they compare only between sites with like neighbours, and to about 0.03 electron. A positive imbalance makes Vzz more positive, but uneven p orbitals, which aren't counted, often outweigh it.", "The gradient at Pt1, Pt2, Pt3, Pt4 and Pt5 is what is left of large parts that cancel.", "At Hf1, a coarser mesh of k-points may change the gradient by up to a quarter, or by 0.04 × 10²¹ V/m² where it is small.", "We haven't compared a gradient at Pt1, Pt2, Pt3, Pt4 and Pt5 with measurement, so the known error doesn't cover it."]}, "run_times": {"this_property": ["r²SCAN single point with electric field gradients (16 atoms, 726 k-points): 3.6 min on 4 vCPUs (Intel Xeon).", "r²SCAN single point with electric field gradients on a coarser k-mesh as a check (16 atoms, 324 k-points): 1.9 min on 4 vCPUs (Intel Xeon).", "r²SCAN single point (16 atoms, 864 k-points): 32 s on 16 vCPUs (Intel Xeon).", "Together these used 31 vCPU-minutes."]}}